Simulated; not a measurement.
{"material": "Pd(001) on BaF₂(111) (fluorite structure)", "family": "metal films on oxides and halides", "design": {"metal": "Pd(001)", "substrate": "BaF2(111)"}, "interface": "Pd(001) on BaF₂(111) (fluorite structure)", "metal_structure": "fcc", "model": "A clean film on a clean face, at 0 K. It is strained to a common cell with at least six of its atoms to a layer, and never to a smaller one or a multiple of that, even where the two lattices match, so it usually meets the face at many different sites. The work of adhesion is the work to part them, or twice the metal's surface energy if that is less. The contact angle follows from it by the Young–Dupré equation.", "method": "r²SCAN+rVV10 with PAW at 450 eV, in the DFT code. The learned potential PET-MAD searched for the face's reconstruction and the film's placing, and DFT relaxed the lowest that it found, with the ceramic's lower half held and the film's outer layers rigid. There is no dipole correction. Each material's crystal and surface energy, and an insulator's band edges, were calculated once beforehand, and aren't among this design's timed runs.", "check_against_measurements": {"summary": "The work of adhesion was compared with published wetting, mostly read at second hand (Harding 1970, Ogino 1973, Li 1992, Gladkikh 2015, and others). Nearly all is of liquid drops, whose works were divided by 0.78, the median ratio of the liquids' measured tensions to the calculated surface energies. On 46 pairs, changes were 0.73 J/m² off, against 0.84 for predicting none, but changes of substrate alone were no better than predicting none, and Fe, Co and Ni on silica came out about 1 J/m² too low. So the least change is supported only for a change of metal. A single contact angle, fitted to all pairs, does better, at 0.60. Pairs that reacted in the laboratory were left out, though some are allowed here, such as Ti on MgO. The angle was not scored, and the height and the barrier are unchecked. Three pairs that were found later, on Y₂O₃ and BaTiO₃, were missed by 0.4 to 0.6 J/m², and leave those figures nearly as they are. Only 16 of the listed crystals were compared, so the rest are unchecked, as are films of Sb, Bi and compounds.", "properties": {"work of adhesion": {"bar": "missed, with an error in a change of 0.73 J/m² where at most 0.45 was allowed, and 73% of signs right where 80% were needed", "least_change_taken_as_resolved": "0.8 J/m²"}}, "failed": {"a work of adhesion's change between two substrates": "an error in a change of 0.68 J/m², against a bar of 0.45 and 0.60 for predicting no change"}}, "work_of_adhesion_J_per_m2": 0.63, "work_to_part_J_per_m2": 0.63, "work_to_part_before_sides_relax_J_per_m2": 0.67, "work_to_part_by_PET_MAD_J_per_m2": 0.33, "given_back_as_sides_relax_J_per_m2": {"film": 0.02, "ceramic": 0.01}, "contact_angle_degrees": 134, "metal_surface_energy_J_per_m2": 2.1, "ceramic_surface_energy_mean_of_both_faces_J_per_m2": 0.43, "first_layer_above_highest_ceramic_atom_angstrom": 2.29, "first_layer_to_nearest_ceramic_atom": {"Pd–F": {"least_angstrom": 2.3, "mean_angstrom": 2.84, "film_atoms": 15, "film_atoms_near_the_least": 6, "near_means_within_angstrom": 0.35}, "Pd–Ba": {"least_angstrom": 3.28, "mean_angstrom": 3.56, "film_atoms": 15, "film_atoms_near_the_least": 9, "near_means_within_angstrom": 0.35}}, "in_the_top_angstrom_of_a_cell_of_the_bare_face": "1 F and 1 Ba", "area_angstrom2": 115.1, "film_principal_strains": [0.0261, -0.0127], "angle_as_laid_between_film_shortest_in_plane_bond_and_face_shortest_repeat_degrees": 5.2, "k_mesh": [3, 3, 1], "electron_barrier_with_HSE06_edges_eV": 4.07, "ceramic_HSE06_gap_on_its_mesh_eV": 8.87, "barrier_range_over_the_middle_atoms_eV": 0.12, "barrier_definition": "The bulk's HSE06 conduction edge, lined up on the electrostatic potential at the slab's middle atoms, less the slab's r²SCAN+rVV10 Fermi level. The range is the span of those atoms' line-ups. That span is between single sites of a thin, relaxed slab, and isn't the mean's error. In 173 test designs the innermost atoms alone moved the mean by at most about 0.25 eV.", "bulk_HSE06_and_r2SCAN_edges_seconds_on_16_CPUs": 5, "structure_relaxed_by_PET_MAD": {"cell_angstrom": [[-2.178, 11.319, 0.0], [-8.714, -7.546, 0.0], [0.0, 0.0, 27.991]], "elements": ["F", "F", "F", "F", "F", "F", "F", "Ba", "Ba", "Ba", "Ba", "Ba", "Ba", "Ba", "F", "F", "F", "F", "F", "F", "F", "F", "F", "F", "F", "F", "F", "F", "Ba", "Ba", "Ba", "Ba", "Ba", "Ba", "Ba", "F", "F", "F", "F", "F", "F", "F", "F", "F", "F", "F", "F", "F", "F", "Ba", "Ba", "Ba", "Ba", "Ba", "Ba", "Ba", "F", "F", "F", "F", "F", "F", "F", "Pd", "Pd", "Pd", "Pd", "Pd", "Pd", "Pd", "Pd", "Pd", "Pd", "Pd", "Pd", "Pd", "Pd", "Pd", "Pd", "Pd", "Pd", "Pd", "Pd", "Pd", "Pd", "Pd", "Pd", "Pd", "Pd", "Pd", "Pd", "Pd", "Pd", "Pd", "Pd", "Pd", "Pd", "Pd", "Pd", "Pd", "Pd", "Pd", "Pd", "Pd", "Pd", "Pd", "Pd", "Pd", "Pd", "Pd", "Pd", "Pd", "Pd", "Pd", "Pd", "Pd", "Pd", "Pd", "Pd", "Pd", "Pd", "Pd", "Pd"], "positions_angstrom": [[-4.351, 2.515, 5.5], [-2.173, 6.288, 5.5], [-8.708, 2.515, 5.5], [-2.173, -1.258, 5.5], [-8.708, -5.031, 5.5], [-6.53, -1.258, 5.5], [-6.53, 6.288, 5.5], [-6.533, 1.257, 6.322], [-4.355, 5.03, 6.322], [-2.176, 8.804, 6.322], [-4.355, -2.516, 6.322], [-2.176, 1.257, 6.322], [-8.712, -2.516, 6.322], [-8.712, 5.03, 6.322], [-8.708, 0.0, 7.232], [-6.529, 3.774, 7.232], [-4.351, 7.547, 7.232], [-6.529, -3.773, 7.232], [-4.351, 0.0, 7.232], [-2.172, 3.774, 7.232], [-10.886, 3.774, 7.232], [-6.534, 1.259, 8.972], [-4.355, 5.032, 8.972], [-2.177, 8.805, 8.972], [-4.355, -2.514, 8.972], [-2.177, 1.259, 8.972], [-8.712, -2.514, 8.972], [-8.712, 5.032, 8.972], [-8.714, 0.0, 9.886], [-6.535, 3.773, 9.886], [-4.357, 7.546, 9.886], [-6.535, -3.773, 9.886], [-4.357, 0.0, 9.886], [-2.178, 3.773, 9.886], [0.0, 0.0, 9.886], [-4.343, 2.509, 10.798], [-2.181, 6.296, 10.827], [-8.708, 2.517, 10.818], [-2.175, -1.261, 10.842], [-8.704, -5.034, 10.811], [-6.531, -1.245, 10.821], [-6.524, 6.293, 10.83], [-8.703, 0.001, 12.59], [-6.484, 3.767, 12.566], [-4.339, 7.565, 12.62], [-6.513, -3.734, 12.577], [-4.322, -0.013, 12.594], [-2.152, 3.786, 12.565], [-10.906, 3.751, 12.587], [-4.31, 2.506, 13.424], [-2.179, 6.292, 13.476], [-8.682, 2.534, 13.467], [-2.156, -1.252, 13.517], [-8.672, -5.038, 13.452], [-6.532, -1.242, 13.469], [-6.527, 6.282, 13.495], [-6.464, 1.286, 14.357], [-4.332, 4.963, 14.396], [-2.085, 8.792, 14.449], [-4.378, -2.493, 14.398], [-2.142, 1.329, 14.418], [-8.721, -2.521, 14.333], [-8.696, 5.034, 14.178], [-9.787, 0.946, 16.624], [-10.505, 4.711, 16.714], [-12.116, 2.474, 16.752], [-13.667, 0.166, 16.732], [-15.3, -2.062, 16.77], [-8.195, 3.234, 16.736], [-11.2, 8.478, 16.567], [-12.83, 6.216, 16.575], [-14.444, 3.947, 16.683], [-15.997, 1.683, 16.594], [-8.888, 6.961, 16.682], [-11.352, -1.314, 16.76], [-15.156, 7.771, 16.58], [-16.781, 5.482, 16.569], [-9.638, 10.745, 16.705], [-7.835, 1.312, 18.602], [-8.553, 5.108, 18.643], [-10.144, 2.826, 18.632], [-11.731, 0.569, 18.642], [-13.323, -1.722, 18.638], [-14.924, -3.996, 18.608], [-9.247, 8.864, 18.593], [-10.873, 6.636, 18.589], [-12.48, 4.377, 18.617], [-14.07, 2.085, 18.627], [-15.656, -0.167, 18.63], [-11.581, 10.359, 18.61], [-13.169, 8.064, 18.573], [-14.82, 5.88, 18.549], [-16.382, 3.587, 18.586], [-9.777, 0.944, 20.545], [-10.503, 4.717, 20.545], [-12.1, 2.453, 20.545], [-13.698, 0.189, 20.545], [-15.296, -2.074, 20.545], [-8.179, 3.208, 20.545], [-11.229, 8.49, 20.545], [-12.827, 6.226, 20.545], [-14.424, 3.962, 20.545], [-16.022, 1.699, 20.545], [-8.906, 6.981, 20.545], [-11.374, -1.32, 20.545], [-15.15, 7.736, 20.545], [-16.748, 5.472, 20.545], [-9.632, 10.754, 20.545], [-7.816, 1.321, 22.491], [-8.542, 5.094, 22.491], [-10.14, 2.831, 22.491], [-11.737, 0.567, 22.491], [-13.335, -1.697, 22.491], [-14.932, -3.961, 22.491], [-9.268, 8.868, 22.491], [-10.866, 6.604, 22.491], [-12.464, 4.34, 22.491], [-14.061, 2.076, 22.491], [-15.659, -0.188, 22.491], [-11.592, 10.377, 22.491], [-13.19, 8.113, 22.491], [-14.787, 5.849, 22.491], [-16.385, 3.585, 22.491]]}, "structure_relaxed_by_DFT": {"cell_angstrom": [[-2.178, 11.319, 0.0], [-8.714, -7.546, 0.0], [0.0, 0.0, 27.991]], "elements": ["F", "F", "F", "F", "F", "F", "F", "Ba", "Ba", "Ba", "Ba", "Ba", "Ba", "Ba", "F", "F", "F", "F", "F", "F", "F", "F", "F", "F", "F", "F", "F", "F", "Ba", "Ba", "Ba", "Ba", "Ba", "Ba", "Ba", "F", "F", "F", "F", "F", "F", "F", "F", "F", "F", "F", "F", "F", "F", "Ba", "Ba", "Ba", "Ba", "Ba", "Ba", "Ba", "F", "F", "F", "F", "F", "F", "F", "Pd", "Pd", "Pd", "Pd", "Pd", "Pd", "Pd", "Pd", "Pd", "Pd", "Pd", "Pd", "Pd", "Pd", "Pd", "Pd", "Pd", "Pd", "Pd", "Pd", "Pd", "Pd", "Pd", "Pd", "Pd", "Pd", "Pd", "Pd", "Pd", "Pd", "Pd", "Pd", "Pd", "Pd", "Pd", "Pd", "Pd", "Pd", "Pd", "Pd", "Pd", "Pd", "Pd", "Pd", "Pd", "Pd", "Pd", "Pd", "Pd", "Pd", "Pd", "Pd", "Pd", "Pd", "Pd", "Pd", "Pd", "Pd", "Pd", "Pd"], "positions_angstrom": [[-4.351, 2.515, 5.5], [-2.173, 6.288, 5.5], [-8.708, 2.515, 5.5], [-2.173, -1.258, 5.5], [-8.708, -5.031, 5.5], [-6.53, -1.258, 5.5], [-6.53, 6.288, 5.5], [-6.533, 1.257, 6.322], [-4.355, 5.03, 6.322], [-2.176, 8.804, 6.322], [-4.355, -2.516, 6.322], [-2.176, 1.257, 6.322], [-8.712, -2.516, 6.322], [-8.712, 5.03, 6.322], [-8.708, 0.0, 7.232], [-6.529, 3.774, 7.232], [-4.351, 7.547, 7.232], [-6.529, -3.773, 7.232], [-4.351, 0.0, 7.232], [-2.172, 3.774, 7.232], [-10.886, 3.774, 7.232], [-6.534, 1.259, 8.972], [-4.355, 5.032, 8.972], [-2.177, 8.805, 8.972], [-4.355, -2.514, 8.972], [-2.177, 1.259, 8.972], [-8.712, -2.514, 8.972], [-8.712, 5.032, 8.972], [-8.714, 0.0, 9.886], [-6.535, 3.773, 9.886], [-4.357, 7.546, 9.886], [-6.535, -3.773, 9.886], [-4.357, 0.0, 9.886], [-2.178, 3.773, 9.886], [0.0, 0.0, 9.886], [-4.347, 2.508, 10.782], [-2.182, 6.295, 10.808], [-8.709, 2.516, 10.801], [-2.178, -1.261, 10.819], [-8.708, -5.034, 10.798], [-6.535, -1.248, 10.801], [-6.529, 6.292, 10.812], [-8.705, 0.001, 12.558], [-6.49, 3.772, 12.539], [-4.347, 7.564, 12.584], [-6.518, -3.734, 12.551], [-4.333, -0.018, 12.56], [-2.157, 3.788, 12.537], [-10.91, 3.752, 12.553], [-4.314, 2.508, 13.429], [-2.182, 6.297, 13.475], [-8.683, 2.539, 13.465], [-2.161, -1.25, 13.507], [-8.685, -5.039, 13.457], [-6.539, -1.241, 13.462], [-6.527, 6.287, 13.488], [-6.471, 1.286, 14.307], [-4.333, 4.965, 14.329], [-2.1, 8.806, 14.347], [-4.387, -2.493, 14.342], [-2.161, 1.311, 14.332], [-8.729, -2.527, 14.284], [-8.704, 5.038, 14.13], [-9.792, 0.929, 16.578], [-10.499, 4.702, 16.663], [-12.117, 2.461, 16.695], [-13.685, 0.166, 16.676], [-15.32, -2.075, 16.702], [-8.198, 3.213, 16.696], [-11.231, 8.489, 16.537], [-12.827, 6.221, 16.566], [-14.435, 3.938, 16.651], [-16.025, 1.693, 16.564], [-8.901, 6.966, 16.654], [-11.386, -1.31, 16.717], [-15.172, 7.756, 16.561], [-16.775, 5.472, 16.543], [-9.648, 10.747, 16.686], [-7.832, 1.314, 18.554], [-8.557, 5.099, 18.585], [-10.145, 2.817, 18.572], [-11.736, 0.567, 18.582], [-13.34, -1.717, 18.577], [-14.92, -3.993, 18.554], [-9.266, 8.858, 18.544], [-10.887, 6.623, 18.538], [-12.478, 4.359, 18.559], [-14.079, 2.075, 18.568], [-15.667, -0.174, 18.568], [-11.594, 10.364, 18.554], [-13.179, 8.075, 18.527], [-14.816, 5.869, 18.509], [-16.386, 3.581, 18.537], [-9.782, 0.941, 20.469], [-10.508, 4.714, 20.469], [-12.105, 2.45, 20.469], [-13.703, 0.186, 20.469], [-15.3, -2.078, 20.469], [-8.184, 3.205, 20.469], [-11.234, 8.487, 20.469], [-12.832, 6.223, 20.469], [-14.429, 3.96, 20.469], [-16.026, 1.696, 20.469], [-8.91, 6.978, 20.469], [-11.379, -1.323, 20.469], [-15.155, 7.733, 20.469], [-16.753, 5.469, 20.469], [-9.636, 10.751, 20.469], [-7.821, 1.318, 22.415], [-8.547, 5.092, 22.415], [-10.145, 2.828, 22.415], [-11.742, 0.564, 22.415], [-13.34, -1.7, 22.415], [-14.937, -3.964, 22.415], [-9.273, 8.865, 22.415], [-10.871, 6.601, 22.415], [-12.468, 4.337, 22.415], [-14.066, 2.073, 22.415], [-15.664, -0.191, 22.415], [-11.597, 10.374, 22.415], [-13.195, 8.11, 22.415], [-14.792, 5.846, 22.415], [-16.39, 3.582, 22.415]]}, "run_times": ["search of a film's placings with PET-MAD (123 atoms): 63 s on 16 vCPUs (AMD EPYC).", "r²SCAN+rVV10 relaxation of a slab, 5 runs (60 to 123 atoms): 35 to 546 s each on 16 vCPUs (AMD EPYC, Intel Xeon).", "r²SCAN+rVV10 levels of a slab (123 atoms): 137 s on 16 vCPUs (AMD EPYC)."]}